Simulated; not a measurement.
{"formula": "BaMgZnBi2", "space_group": "P3m1", "property": "band gap", "method": {"name": "HSE06, without phonons or spin–orbit coupling, but for the values that name the coupling", "program": "dft", "known_error": "In our tests HSE06 closed several narrow gaps, of up to 0.3 eV, and an optical one of 0.75 eV. A zero can also be false where the real crystal has a lower symmetry."}, "caution": "The crystal's structure or ground state is in some doubt; see the notes after the results.", "values": {"band_gap_eV": 0.0, "band_gap_with_spin_orbit_eV": 0.0}, "structure": {"cell": {"a": 4.757, "c": 8.184}, "sites": [["Ba", "1a", 0, 0, 0], ["Mg", "1b", "1/3", "2/3", 0.3815], ["Zn", "1c", "2/3", "1/3", 0.6245], ["Bi", "1b", "1/3", "2/3", 0.7328], ["Bi", "1c", "2/3", "1/3", 0.2722]], "relaxed_in": "r²SCAN+rVV10", "starting_structure": "a calculated one from the Open Quantum Materials Database"}, "ground_state": {"method": "r²SCAN+rVV10", "program": "dft", "energy_above_hull_meV_per_atom": 51, "band_gap_eV": 0.0, "band_gap_with_spin_orbit_eV": 0.0, "magnetic_order": "none"}, "notes_on_the_results": {"notes": ["The bands touch, cross or nearly do, so any gap is under 0.05 eV.", "The band edges aren't followed once the gap has closed, so how far the bands overlap or have crossed is unknown.", "When HSE06 is made self-consistent with spin–orbit coupling, any gap is still under 0.05 eV.", "The remaining notes are on the crystal's structure and ground state.", "The ground state's bands, in r²SCAN+rVV10, touch or overlap only slightly, and that functional can close a real gap."]}, "run_times": {"this_property": ["HSE06 single point with band energies (5 atoms, 144 k-points, bands at 1 k-point): 20 s on 16 vCPUs (AMD EPYC).", "HSE06+SOC single point (5 atoms, 144 k-points): 1.8 min on 16 vCPUs (AMD EPYC).", "Together these used 35 vCPU-minutes."]}}